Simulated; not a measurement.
{"formula": "ScPt2Si2", "space_group": "P4/nmm", "property": "Bader charges", "method": {"name": "r²SCAN, with Bader's analysis of the density", "program": "our DFT code", "known_error": "In our tests on over 100 crystals, our DFT code's and VASP's mean charges of an element differed by 0.01 e in the median, and by about 0.3 e at most, in perchlorates, where our DFT code's match a calculation with all the electrons."}, "notes": ["Sites are numbered by element in the order of the structure's list, and are given only where an element's atoms differ by 0.05 e or more.", "A Bader charge is not an oxidation state: in a salt it's usually smaller, and in an alloy it also counts how the atoms share the space.", "Our own script averages the atoms' charges, and gives any maximum of the density on a bond between two like atoms of a non-metal or metalloid to those atoms.", "Electrons between the atoms, as in an electride, count as an atom's unless the density has a maximum there.", "The values leave out spin–orbit coupling."], "values": {"mean_charges_e": {"Sc": 1.66, "Pt": -1.85, "Si": 1.02}, "charges_of_unlike_sites_e": {"Pt1": -1.25, "Pt2": -2.45, "Si1": 1.23, "Si2": 0.81}, "mean_basin_volumes_Å3": {"Sc": 11.3, "Pt": 23.4, "Si": 11.3}}, "structure": {"origin_choice": 2, "cell": {"a": 3.913, "c": 10.544}, "sites": [["Sc", "2c", 0.25, 0.25, 0.2349], ["Pt", "2a", 0.75, 0.25, 0], ["Pt", "2c", 0.25, 0.25, 0.6361], ["Si", "2b", 0.75, 0.25, 0.5], ["Si", "2c", 0.25, 0.25, 0.8569]], "relaxed_in": "r²SCAN", "starting_structure": "a calculated one from the Alexandria database"}, "ground_state": {"method": "r²SCAN", "program": "our DFT code", "energy_above_hull_meV_per_atom": 30, "magnetic_order": "none"}, "run_times": {"this_property": ["Our DFT code, r²SCAN single point with Bader charges (10 atoms, 588 k-points): 26 s on 4 vCPUs (AMD EPYC)."]}}